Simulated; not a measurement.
{"formula": "Sr2ZnGa4Al3", "space_group": "P-4m2", "property": "relaxed structure and formation energy", "method": {"name": "r²SCAN", "program": "dft", "known_error": "On alloys and other crystals with few anions or none in our tests, it missed measured formation enthalpies by 0.05 eV per atom and volumes by 1.5% on average. Its competing phases and elements may have used any of our builds. Put on one zero, their energies agreed within 0.13 meV per atom in nine of ten, but about one magnetic run in fifty ended in another state."}, "notes": ["A learned potential took the relaxation's first steps, and DFT finished it. No distortion of lower symmetry was looked for, except any that an order of spins or orbitals brings, so the crystal may be unstable against one.", "The hull is built from a list of measured and predicted phases of these elements, in the same method. Most of those were relaxed by a learned potential and then loosely by DFT, which in a few left the potential's cell as it was.", "The states at the Fermi level are averaged over about 0.1 eV.", "A label such as Ga1 counts that element's sites, in the structure's order.", "Our list of phases has no other structure of this formula, so none was compared."], "values": {"formation_energy_eV_per_atom": -0.408, "energy_above_hull_meV_per_atom": 31, "cohesive_energy_eV_per_atom": 3.13, "band_gap_eV": 0.0, "states_at_fermi_level_per_eV_per_atom": 0.2, "unenhanced_sommerfeld_coefficient_mJ_per_K2_per_mol_of_atoms": 0.48, "density_g_per_cm3": 4.76, "volume_Å3_per_atom": 20.95, "magnetic_order": "none", "dimensions_of_bonding": 3, "is_polar": false, "nearest_neighbours_Å": {"Ga–Al": 2.56, "Zn–Ga": 2.63, "Sr–Ga": 3.34}, "neighbours": {"Sr": "8 Ga (4 at 3.34 and 4 at 3.51 Å), 6 Al (4 at 3.35 and 2 at 3.51 Å) and 2 Zn at 3.51 Å", "Zn": "4 Ga at 2.63 Å, 4 Al at 3.09 Å and 4 Sr at 3.51 Å [distorted cuboctahedron]", "Ga1 and Ga2": "4 Al at 2.63 Å, 4 Ga at 3.09 Å and 4 Sr at 3.51 Å [distorted cuboctahedron]", "Ga3": "3 Al (1 at 2.56 and 2 at 2.63 Å), 2 Zn at 2.63 Å and 4 Sr at 3.34 Å", "Al1": "4 Ga at 2.63 Å, 4 Zn at 3.09 Å and 4 Sr at 3.51 Å [distorted cuboctahedron]", "Al2": "5 Ga (1 at 2.56 and 4 at 2.63 Å) and 4 Sr at 3.35 Å"}, "lowest_mixture_of_other_formulas": [{"formula": "SrGa2Al2", "space_group": "I4/mmm", "share_of_atoms": 0.5, "formation_energy_eV_per_atom": -0.433, "structure_is_from": "the Materials Project"}, {"formula": "SrZnGa2Al", "space_group": "I-4m2", "share_of_atoms": 0.5, "formation_energy_eV_per_atom": -0.446, "structure_is_from": "OQMD"}], "energy_above_that_mixture_meV_per_atom": 31}, "structure": {"cell": {"a": 4.371, "c": 10.963}, "sites": [["Sr", "2g", 0, 0.5, 0.25], ["Zn", "1a", 0, 0, 0], ["Ga", "1c", 0.5, 0.5, 0.5], ["Ga", "1d", 0, 0, 0.5], ["Ga", "2g", 0, 0.5, 0.8663], ["Al", "1b", 0.5, 0.5, 0], ["Al", "2g", 0, 0.5, 0.6331]], "relaxed_in": "r²SCAN", "before_relaxation": {"source": "a calculated one from the Alexandria database", "space_group": "P-4m2", "cell": {"a": 4.403, "c": 11.052}, "sites": [["Sr", "2g", 0, 0.5, 0.2483], ["Zn", "1a", 0, 0, 0], ["Ga", "1c", 0.5, 0.5, 0.5], ["Ga", "1d", 0, 0, 0.5], ["Ga", "2g", 0, 0.5, 0.8664], ["Al", "1b", 0.5, 0.5, 0], ["Al", "2g", 0, 0.5, 0.6343]]}}, "notes_on_the_results": {"notes": ["The formation energy is relative to fcc Sr (ferromagnetic in r²SCAN, unlike the real metal; the moments lower that metal by about 8 meV per Sr atom), hcp Zn, α-Ga and fcc Al.", "No moments survive from a start with parallel spins."]}, "run_times": {"relaxation_and_ground_state": ["The learned potential PET-MAD, first guess at the structure, which DFT may not use (10 atoms): 14 s on 4 vCPUs (AMD EPYC).", "r²SCAN single point, 4 runs (10 atoms): from 11 s (75 k-points, spin-polarised) to 22 s (144 k-points, spin-polarised, light settings) on 4 vCPUs (AMD EPYC), summing to 64 s.", "r²SCAN relaxation (10 atoms, 196 k-points, 5 steps): 9 s on 16 vCPUs (AMD EPYC).", "r²SCAN single point with band energies (10 atoms, 256 k-points, bands at 121 k-points): 10 s on 16 vCPUs (AMD EPYC).", "Together these used 10 vCPU-minutes."]}}